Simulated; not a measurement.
{"series": "A free film of a compound in the phase polar orthorhombic (Pca2₁) with (100) faces, 6 layers of cations thick, in a 1×2 cell, at its crystal's own lattice, bare, doped with 1 × (2 Dy for the host's cation and 1 O vacancy) in the cell", "what_changes": "the compound", "about": "These values are gathered from the members' own records, and the series may have further members that aren't given here. A pair of members is compared in the methods that have both. The methods disagree on it if two put it in opposite orders, each by more than any stated margin, and it's otherwise too close to tell if one is within that margin. Signs are counted likewise. A percentage is null where the mean size is within the margin. Agreement between methods doesn't show that they're right.", "quantities": [{"quantity": "the segregation energy from the middle to the top layer, in eV for each atom of the first-named dopant", "methods_and_checks": ["Single points, in VASP unless another code is named, on r²SCAN+rVV10 structures that the learned potential PET-MAD searched, at 0 K with static nuclei. One-shot HSE06 is HSE06's energy and levels on r²SCAN+rVV10's orbitals, without self-consistency. Each member is in the lowest form that was found to keep its phase and its dopants' depth, and their sites in those needn't be alike. r²SCAN+rVV10's segregation energies, against 4 estimated from annealed surfaces (Y in ZrO2 and Al2O3, Ca in MgO and Mg in Al2O3): 143% off on average (our mark is 50%), and 3 are too large in size; 4 of 4 have the right sign. This missed our marks. Their trends across dopants, and the solution energies, are unchecked. A search with twice the effort, from another seed, found a lower form, by over 0.05 eV a cell, in 3 of 35 of the dopants' depths that keep their phase. The largest gain was 1.05 eV a cell, or 70% of their mean solution energy."], "members": [{"member": "HfO2", "note": "Its record lists doubts. With the dopants in the middle, the bonds of a face's layer change by 0.33 Å, though the film passes our mark, so the values that count from it include that rearrangement.", "r²SCAN+rVV10": -0.638, "r²SCAN": -0.571, "PBEsol": -0.548, "LDA": -0.641, "one-shot HSE06": -0.528}, {"member": "ZrO2", "note": "Its record lists doubts. With the dopants in the middle, the bonds of a face's layer change by 0.34 Å, though the film passes our mark, so the values that count from it include that rearrangement.", "r²SCAN+rVV10": -0.411, "r²SCAN": -0.358, "PBEsol": -0.362, "LDA": -0.458, "one-shot HSE06": -0.345}, {"member": "Hf0.5Zr0.5O2", "note": "Its record lists doubts. With the dopants in the middle, the bonds of a face's layer change by 0.36 Å, though the film passes our mark, so the values that count from it include that rearrangement.", "r²SCAN+rVV10": -0.465, "r²SCAN": -0.391, "PBEsol": -0.408, "LDA": -0.504, "one-shot HSE06": -0.35}], "agreement": {"margin": 0.03, "all methods": {"on_each_member's_sign": {"agree": 3, "disagree": 0}, "on_each_pair's_order": {"agree": 2, "disagree": 0, "too_close_to_tell": 1}}, "r²SCAN against r²SCAN+rVV10": {"on_each_member's_sign": {"agree": 3, "disagree": 0}, "on_each_pair's_order": {"agree": 3, "disagree": 0}, "mean_difference": 0.0647, "mean_absolute_difference_as_percent_of_the_mean_size": 12.8, "mean_absolute_difference_in_changes_between_members_as_percent_of_their_mean_size": 9.3}, "PBEsol against r²SCAN+rVV10": {"on_each_member's_sign": {"agree": 3, "disagree": 0}, "on_each_pair's_order": {"agree": 3, "disagree": 0}, "mean_difference": 0.0653, "mean_absolute_difference_as_percent_of_the_mean_size": 12.9, "mean_absolute_difference_in_changes_between_members_as_percent_of_their_mean_size": 18.1}, "LDA against r²SCAN+rVV10": {"on_each_member's_sign": {"agree": 3, "disagree": 0}, "on_each_pair's_order": {"agree": 3, "disagree": 0}, "mean_difference": -0.0297, "mean_absolute_difference_as_percent_of_the_mean_size": 5.9, "mean_absolute_difference_in_changes_between_members_as_percent_of_their_mean_size": 19.4}, "one-shot HSE06 against r²SCAN+rVV10": {"on_each_member's_sign": {"agree": 3, "disagree": 0}, "on_each_pair's_order": {"agree": 2, "disagree": 0, "too_close_to_tell": 1}, "mean_difference": 0.097, "mean_absolute_difference_as_percent_of_the_mean_size": 19.2, "mean_absolute_difference_in_changes_between_members_as_percent_of_their_mean_size": 21.6}}}, {"quantity": "the segregation energy from the middle to the second layer, in eV for each atom of the first-named dopant", "methods_and_checks": ["Single points, in VASP unless another code is named, on r²SCAN+rVV10 structures that the learned potential PET-MAD searched, at 0 K with static nuclei. One-shot HSE06 is HSE06's energy and levels on r²SCAN+rVV10's orbitals, without self-consistency. Each member is in the lowest form that was found to keep its phase and its dopants' depth, and their sites in those needn't be alike. r²SCAN+rVV10's segregation energies, against 4 estimated from annealed surfaces (Y in ZrO2 and Al2O3, Ca in MgO and Mg in Al2O3): 143% off on average (our mark is 50%), and 3 are too large in size; 4 of 4 have the right sign. This missed our marks. Their trends across dopants, and the solution energies, are unchecked. A search with twice the effort, from another seed, found a lower form, by over 0.05 eV a cell, in 3 of 35 of the dopants' depths that keep their phase. The largest gain was 1.05 eV a cell, or 70% of their mean solution energy."], "members": [{"member": "HfO2", "note": "Its record lists doubts. With the dopants in the middle, the bonds of a face's layer change by 0.33 Å, though the film passes our mark, so the values that count from it include that rearrangement.", "r²SCAN+rVV10": -0.647, "r²SCAN": -0.656, "PBEsol": -0.662, "LDA": -0.647, "one-shot HSE06": -0.681}, {"member": "ZrO2", "note": "Its record lists doubts. With the dopants in the middle, the bonds of a face's layer change by 0.34 Å, though the film passes our mark, so the values that count from it include that rearrangement.", "r²SCAN+rVV10": -0.464, "r²SCAN": -0.478, "PBEsol": -0.529, "LDA": -0.504, "one-shot HSE06": -0.537}, {"member": "Hf0.5Zr0.5O2", "note": "Its record lists doubts. With the dopants in the middle, the bonds of a face's layer change by 0.36 Å, though the film passes our mark, so the values that count from it include that rearrangement.", "r²SCAN+rVV10": -0.444, "r²SCAN": -0.451, "PBEsol": -0.504, "LDA": -0.477, "one-shot HSE06": -0.5}], "agreement": {"margin": 0.03, "all methods": {"on_each_member's_sign": {"agree": 3, "disagree": 0}, "on_each_pair's_order": {"agree": 2, "disagree": 0, "too_close_to_tell": 1}}, "r²SCAN against r²SCAN+rVV10": {"on_each_member's_sign": {"agree": 3, "disagree": 0}, "on_each_pair's_order": {"agree": 2, "disagree": 0, "too_close_to_tell": 1}, "mean_difference": -0.01, "mean_absolute_difference_as_percent_of_the_mean_size": 1.9, "mean_absolute_difference_in_changes_between_members_as_percent_of_their_mean_size": 3.4}, "PBEsol against r²SCAN+rVV10": {"on_each_member's_sign": {"agree": 3, "disagree": 0}, "on_each_pair's_order": {"agree": 2, "disagree": 0, "too_close_to_tell": 1}, "mean_difference": -0.0467, "mean_absolute_difference_as_percent_of_the_mean_size": 9.0, "mean_absolute_difference_in_changes_between_members_as_percent_of_their_mean_size": 24.6}, "LDA against r²SCAN+rVV10": {"on_each_member's_sign": {"agree": 3, "disagree": 0}, "on_each_pair's_order": {"agree": 2, "disagree": 0, "too_close_to_tell": 1}, "mean_difference": -0.0243, "mean_absolute_difference_as_percent_of_the_mean_size": 4.7, "mean_absolute_difference_in_changes_between_members_as_percent_of_their_mean_size": 19.7}, "one-shot HSE06 against r²SCAN+rVV10": {"on_each_member's_sign": {"agree": 3, "disagree": 0}, "on_each_pair's_order": {"agree": 2, "disagree": 0, "too_close_to_tell": 1}, "mean_difference": -0.0543, "mean_absolute_difference_as_percent_of_the_mean_size": 10.5, "mean_absolute_difference_in_changes_between_members_as_percent_of_their_mean_size": 19.2}}}, {"quantity": "the segregation energy from the second to the top layer, in eV for each atom of the first-named dopant", "methods_and_checks": ["Single points, in VASP unless another code is named, on r²SCAN+rVV10 structures that the learned potential PET-MAD searched, at 0 K with static nuclei. One-shot HSE06 is HSE06's energy and levels on r²SCAN+rVV10's orbitals, without self-consistency. Each member is in the lowest form that was found to keep its phase and its dopants' depth, and their sites in those needn't be alike. r²SCAN+rVV10's segregation energies, against 4 estimated from annealed surfaces (Y in ZrO2 and Al2O3, Ca in MgO and Mg in Al2O3): 143% off on average (our mark is 50%), and 3 are too large in size; 4 of 4 have the right sign. This missed our marks. Their trends across dopants, and the solution energies, are unchecked. A search with twice the effort, from another seed, found a lower form, by over 0.05 eV a cell, in 3 of 35 of the dopants' depths that keep their phase. The largest gain was 1.05 eV a cell, or 70% of their mean solution energy."], "members": [{"member": "HfO2", "note": "Its record lists doubts. With the dopants in the middle, the bonds of a face's layer change by 0.33 Å, though the film passes our mark, so the values that count from it include that rearrangement.", "r²SCAN+rVV10": 0.009, "r²SCAN": 0.086, "PBEsol": 0.115, "LDA": 0.006, "one-shot HSE06": 0.153}, {"member": "ZrO2", "note": "Its record lists doubts. With the dopants in the middle, the bonds of a face's layer change by 0.34 Å, though the film passes our mark, so the values that count from it include that rearrangement.", "r²SCAN+rVV10": 0.052, "r²SCAN": 0.12, "PBEsol": 0.167, "LDA": 0.046, "one-shot HSE06": 0.192}, {"member": "Hf0.5Zr0.5O2", "note": "Its record lists doubts. With the dopants in the middle, the bonds of a face's layer change by 0.36 Å, though the film passes our mark, so the values that count from it include that rearrangement.", "r²SCAN+rVV10": -0.021, "r²SCAN": 0.06, "PBEsol": 0.096, "LDA": -0.027, "one-shot HSE06": 0.15}], "agreement": {"margin": 0.03, "all methods": {"on_each_member's_sign": {"agree": 1, "disagree": 0, "too_close_to_tell": 2}, "on_each_pair's_order": {"agree": 2, "disagree": 0, "too_close_to_tell": 1}}, "r²SCAN against r²SCAN+rVV10": {"on_each_member's_sign": {"agree": 1, "disagree": 0, "too_close_to_tell": 2}, "on_each_pair's_order": {"agree": 2, "disagree": 0, "too_close_to_tell": 1}, "mean_difference": 0.0753, "mean_absolute_difference_as_percent_of_the_mean_size": null, "mean_absolute_difference_in_changes_between_members_as_percent_of_their_mean_size": 17.8}, "PBEsol against r²SCAN+rVV10": {"on_each_member's_sign": {"agree": 1, "disagree": 0, "too_close_to_tell": 2}, "on_each_pair's_order": {"agree": 2, "disagree": 0, "too_close_to_tell": 1}, "mean_difference": 0.113, "mean_absolute_difference_as_percent_of_the_mean_size": null, "mean_absolute_difference_in_changes_between_members_as_percent_of_their_mean_size": 15.1}, "LDA against r²SCAN+rVV10": {"on_each_member's_sign": {"agree": 1, "disagree": 0, "too_close_to_tell": 2}, "on_each_pair's_order": {"agree": 2, "disagree": 0, "too_close_to_tell": 1}, "mean_difference": -0.005, "mean_absolute_difference_as_percent_of_the_mean_size": null, "mean_absolute_difference_in_changes_between_members_as_percent_of_their_mean_size": 4.1}, "one-shot HSE06 against r²SCAN+rVV10": {"on_each_member's_sign": {"agree": 1, "disagree": 0, "too_close_to_tell": 2}, "on_each_pair's_order": {"agree": 2, "disagree": 0, "too_close_to_tell": 1}, "mean_difference": 0.152, "mean_absolute_difference_as_percent_of_the_mean_size": null, "mean_absolute_difference_in_changes_between_members_as_percent_of_their_mean_size": 42.5}}}, {"quantity": "the solution energy in the middle, against the dopants' and the host's own compounds, in eV for each atom of the first-named dopant", "methods_and_checks": ["Single points, in VASP unless another code is named, on r²SCAN+rVV10 structures that the learned potential PET-MAD searched, at 0 K with static nuclei. One-shot HSE06 is HSE06's energy and levels on r²SCAN+rVV10's orbitals, without self-consistency. Each member is in the lowest form that was found to keep its phase and its dopants' depth, and their sites in those needn't be alike. r²SCAN+rVV10's segregation energies, against 4 estimated from annealed surfaces (Y in ZrO2 and Al2O3, Ca in MgO and Mg in Al2O3): 143% off on average (our mark is 50%), and 3 are too large in size; 4 of 4 have the right sign. This missed our marks. Their trends across dopants, and the solution energies, are unchecked. A search with twice the effort, from another seed, found a lower form, by over 0.05 eV a cell, in 3 of 35 of the dopants' depths that keep their phase. The largest gain was 1.05 eV a cell, or 70% of their mean solution energy."], "members": [{"member": "HfO2", "note": "Its record lists doubts. With the dopants in the middle, the bonds of a face's layer change by 0.33 Å, though the film passes our mark, so the values that count from it include that rearrangement.", "r²SCAN+rVV10": 0.716, "r²SCAN": 0.718, "PBEsol": 0.616, "LDA": 0.542, "one-shot HSE06": 0.678}, {"member": "ZrO2", "note": "Its record lists doubts. With the dopants in the middle, the bonds of a face's layer change by 0.34 Å, though the film passes our mark, so the values that count from it include that rearrangement.", "r²SCAN+rVV10": 0.628, "r²SCAN": 0.635, "PBEsol": 0.516, "LDA": 0.45, "one-shot HSE06": 0.59}, {"member": "Hf0.5Zr0.5O2", "note": "Its record lists doubts. With the dopants in the middle, the bonds of a face's layer change by 0.36 Å, though the film passes our mark, so the values that count from it include that rearrangement.", "r²SCAN+rVV10": 0.595, "r²SCAN": 0.599, "PBEsol": 0.499, "LDA": 0.427, "one-shot HSE06": 0.563}], "agreement": {"margin": 0.03, "all methods": {"on_each_member's_sign": {"agree": 3, "disagree": 0}, "on_each_pair's_order": {"agree": 2, "disagree": 0, "too_close_to_tell": 1}}, "r²SCAN against r²SCAN+rVV10": {"on_each_member's_sign": {"agree": 3, "disagree": 0}, "on_each_pair's_order": {"agree": 3, "disagree": 0}, "mean_difference": 0.00433, "mean_absolute_difference_as_percent_of_the_mean_size": 0.7, "mean_absolute_difference_in_changes_between_members_as_percent_of_their_mean_size": 4.1}, "PBEsol against r²SCAN+rVV10": {"on_each_member's_sign": {"agree": 3, "disagree": 0}, "on_each_pair's_order": {"agree": 2, "disagree": 0, "too_close_to_tell": 1}, "mean_difference": -0.103, "mean_absolute_difference_as_percent_of_the_mean_size": 15.9, "mean_absolute_difference_in_changes_between_members_as_percent_of_their_mean_size": 13.2}, "LDA against r²SCAN+rVV10": {"on_each_member's_sign": {"agree": 3, "disagree": 0}, "on_each_pair's_order": {"agree": 2, "disagree": 0, "too_close_to_tell": 1}, "mean_difference": -0.173, "mean_absolute_difference_as_percent_of_the_mean_size": 26.8, "mean_absolute_difference_in_changes_between_members_as_percent_of_their_mean_size": 8.3}, "one-shot HSE06 against r²SCAN+rVV10": {"on_each_member's_sign": {"agree": 3, "disagree": 0}, "on_each_pair's_order": {"agree": 2, "disagree": 0, "too_close_to_tell": 1}, "mean_difference": -0.036, "mean_absolute_difference_as_percent_of_the_mean_size": 5.6, "mean_absolute_difference_in_changes_between_members_as_percent_of_their_mean_size": 5.0}}}, {"quantity": "the solution energy in the top layer, against the dopants' and the host's own compounds, in eV for each atom of the first-named dopant", "methods_and_checks": ["Single points, in VASP unless another code is named, on r²SCAN+rVV10 structures that the learned potential PET-MAD searched, at 0 K with static nuclei. One-shot HSE06 is HSE06's energy and levels on r²SCAN+rVV10's orbitals, without self-consistency. Each member is in the lowest form that was found to keep its phase and its dopants' depth, and their sites in those needn't be alike. r²SCAN+rVV10's segregation energies, against 4 estimated from annealed surfaces (Y in ZrO2 and Al2O3, Ca in MgO and Mg in Al2O3): 143% off on average (our mark is 50%), and 3 are too large in size; 4 of 4 have the right sign. This missed our marks. Their trends across dopants, and the solution energies, are unchecked. A search with twice the effort, from another seed, found a lower form, by over 0.05 eV a cell, in 3 of 35 of the dopants' depths that keep their phase. The largest gain was 1.05 eV a cell, or 70% of their mean solution energy."], "members": [{"member": "HfO2", "note": "Its record lists doubts. With the dopants in the middle, the bonds of a face's layer change by 0.33 Å, though the film passes our mark, so the values that count from it include that rearrangement.", "r²SCAN+rVV10": 0.078, "r²SCAN": 0.147, "PBEsol": 0.069, "LDA": -0.099, "one-shot HSE06": 0.15}, {"member": "ZrO2", "note": "Its record lists doubts. With the dopants in the middle, the bonds of a face's layer change by 0.34 Å, though the film passes our mark, so the values that count from it include that rearrangement.", "r²SCAN+rVV10": 0.216, "r²SCAN": 0.277, "PBEsol": 0.155, "LDA": -0.008, "one-shot HSE06": 0.245}, {"member": "Hf0.5Zr0.5O2", "note": "Its record lists doubts. With the dopants in the middle, the bonds of a face's layer change by 0.36 Å, though the film passes our mark, so the values that count from it include that rearrangement.", "r²SCAN+rVV10": 0.13, "r²SCAN": 0.208, "PBEsol": 0.092, "LDA": -0.077, "one-shot HSE06": 0.213}], "agreement": {"margin": 0.03, "all methods": {"on_each_member's_sign": {"agree": 0, "disagree": 2, "too_close_to_tell": 1}, "on_each_pair's_order": {"agree": 2, "disagree": 0, "too_close_to_tell": 1}}, "r²SCAN against r²SCAN+rVV10": {"on_each_member's_sign": {"agree": 3, "disagree": 0}, "on_each_pair's_order": {"agree": 3, "disagree": 0}, "mean_difference": 0.0693, "mean_absolute_difference_as_percent_of_the_mean_size": 49.1, "mean_absolute_difference_in_changes_between_members_as_percent_of_their_mean_size": 12.3}, "PBEsol against r²SCAN+rVV10": {"on_each_member's_sign": {"agree": 3, "disagree": 0}, "on_each_pair's_order": {"agree": 2, "disagree": 0, "too_close_to_tell": 1}, "mean_difference": -0.036, "mean_absolute_difference_as_percent_of_the_mean_size": 25.5, "mean_absolute_difference_in_changes_between_members_as_percent_of_their_mean_size": 37.7}, "LDA against r²SCAN+rVV10": {"on_each_member's_sign": {"agree": 0, "disagree": 2, "too_close_to_tell": 1}, "on_each_pair's_order": {"agree": 2, "disagree": 0, "too_close_to_tell": 1}, "mean_difference": -0.203, "mean_absolute_difference_as_percent_of_the_mean_size": 143.4, "mean_absolute_difference_in_changes_between_members_as_percent_of_their_mean_size": 34.1}, "one-shot HSE06 against r²SCAN+rVV10": {"on_each_member's_sign": {"agree": 3, "disagree": 0}, "on_each_pair's_order": {"agree": 3, "disagree": 0}, "mean_difference": 0.0613, "mean_absolute_difference_as_percent_of_the_mean_size": 43.4, "mean_absolute_difference_in_changes_between_members_as_percent_of_their_mean_size": 39.1}}}, {"quantity": "the change in the top's vacuum level over the bottom's, with the dopants in the top layer, in eV", "methods_and_checks": ["Single points, in VASP unless another code is named, on r²SCAN+rVV10 structures that the learned potential PET-MAD searched, at 0 K with static nuclei. One-shot HSE06 is HSE06's energy and levels on r²SCAN+rVV10's orbitals, without self-consistency. Each member is in the lowest form that was found to keep its phase and its dopants' depth, and their sites in those needn't be alike. It hasn't been checked against measurements. A search with twice the effort, from another seed, found a lower form, by over 0.05 eV a cell, in 3 of 35 of the dopants' depths that keep their phase. The largest gain was 1.05 eV a cell, or 70% of their mean solution energy. A doped film often has several nearly tied forms, and which is lowest can change the vacuum's step by 1 eV, or as much as its whole size."], "members": [{"member": "HfO2", "note": "Its record lists doubts. With the dopants in the middle, the bonds of a face's layer change by 0.33 Å, though the film passes our mark, so the values that count from it include that rearrangement.", "r²SCAN+rVV10": -1.06, "r²SCAN": -1.06, "PBEsol": -1.01, "LDA": -1.01}, {"member": "ZrO2", "note": "Its record lists doubts. With the dopants in the middle, the bonds of a face's layer change by 0.34 Å, though the film passes our mark, so the values that count from it include that rearrangement.", "r²SCAN+rVV10": -1.04, "r²SCAN": -1.04, "PBEsol": -1.0, "LDA": -0.98}, {"member": "Hf0.5Zr0.5O2", "note": "Its record lists doubts. With the dopants in the middle, the bonds of a face's layer change by 0.36 Å, though the film passes our mark, so the values that count from it include that rearrangement.", "r²SCAN+rVV10": -0.96, "r²SCAN": -0.97, "PBEsol": -0.93, "LDA": -0.92}], "agreement": {"margin": 0.05, "all methods": {"on_each_member's_sign": {"agree": 3, "disagree": 0}, "on_each_pair's_order": {"agree": 2, "disagree": 0, "too_close_to_tell": 1}}, "r²SCAN against r²SCAN+rVV10": {"on_each_member's_sign": {"agree": 3, "disagree": 0}, "on_each_pair's_order": {"agree": 2, "disagree": 0, "too_close_to_tell": 1}, "mean_difference": -0.00333, "mean_absolute_difference_as_percent_of_the_mean_size": 0.3, "mean_absolute_difference_in_changes_between_members_as_percent_of_their_mean_size": 10.0}, "PBEsol against r²SCAN+rVV10": {"on_each_member's_sign": {"agree": 3, "disagree": 0}, "on_each_pair's_order": {"agree": 2, "disagree": 0, "too_close_to_tell": 1}, "mean_difference": 0.04, "mean_absolute_difference_as_percent_of_the_mean_size": 3.9, "mean_absolute_difference_in_changes_between_members_as_percent_of_their_mean_size": 20.0}, "LDA against r²SCAN+rVV10": {"on_each_member's_sign": {"agree": 3, "disagree": 0}, "on_each_pair's_order": {"agree": 2, "disagree": 0, "too_close_to_tell": 1}, "mean_difference": 0.05, "mean_absolute_difference_as_percent_of_the_mean_size": 4.9, "mean_absolute_difference_in_changes_between_members_as_percent_of_their_mean_size": 20.0}}}]}